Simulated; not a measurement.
{"formula": "La2Cu3Al", "space_group": "P6_3/mmc", "property": "electric field gradients and quadrupole couplings", "method": {"name": "r²SCAN", "program": "dft", "known_error": "In our tests on 74 crystals, 83 quadrupole couplings of various elements lay typically 10% from the measured ones, and within 25% four times in five, though small ones can be far off."}, "notes": ["The gradients are for atoms at rest. Vzz is the tensor's principal value of largest size. A coupling is the size of eQVzz/h, for the isotope's tabulated quadrupole moment Q (Stone, IAEA, INDC(NDS)-0833, 2021)."], "caution": "Some of these results are doubtful; see the notes after them.", "values": {"sites": {"La": {"Vzz_1e21_V_per_m2": -0.06, "asymmetry": 0.0, "isotope": "139La", "quadrupole_coupling_size_MHz": 0.323, "highest_NQR_line_MHz": 0.069}, "Cu": {"Vzz_1e21_V_per_m2": -0.95, "asymmetry": 0.37, "Vzz_axis": "at right angles to c", "isotope": "63Cu", "quadrupole_coupling_size_MHz": 5.06, "highest_NQR_line_MHz": 2.59}, "Al": {"Vzz_1e21_V_per_m2": 0.35, "asymmetry": 0.0, "isotope": "27Al", "quadrupole_coupling_size_MHz": 1.24, "highest_NQR_line_MHz": 0.372}}}, "structure": {"cell": {"a": 5.641, "c": 8.446}, "sites": [["La", "4f", "1/3", "2/3", 0.0461], ["Cu", "6h", 0.8446, 0.6892, 0.25], ["Al", "2a", 0, 0, 0]], "relaxed_in": "r²SCAN", "starting_structure": "a calculated one from the Alexandria database"}, "ground_state": {"method": "r²SCAN", "program": "dft", "energy_above_hull_meV_per_atom": 16, "magnetic_order": "none"}, "notes_on_the_results": {"notes": ["By Löwdin's projections, Cu's d orbitals hold 9.71 electrons, and dxy + dx²−y² − (dxz + dyz)/2 − dz² is −0.02, with z along the axis of Vzz. These counts move charge from anions to cations, so they compare only between sites with like neighbours, and to about 0.03 electron. A positive imbalance makes Vzz more positive, but uneven p orbitals, which aren't counted, often outweigh it.", "At La and Al, a coarser mesh of k-points may change the gradient by up to a quarter, or by 0.04 × 10²¹ V/m² where it is small."]}, "run_times": {"this_property": ["r²SCAN single point with electric field gradients (12 atoms, 968 k-points): 10 s on 16 vCPUs (AMD EPYC).", "r²SCAN single point with electric field gradients (12 atoms, 486 k-points): 28 s on 4 vCPUs (AMD EPYC).", "r²SCAN single point (12 atoms, 486 k-points): 42 s on 4 vCPUs (AMD EPYC).", "Together these used 7.3 vCPU-minutes."]}}